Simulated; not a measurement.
{"formula": "HfZr5C4", "space_group": "C2/m", "property": "electric field gradients and quadrupole couplings", "method": {"name": "r²SCAN", "program": "dft", "known_error": "In our tests on 74 crystals, 83 quadrupole couplings of various elements lay typically 10% from the measured ones, and within 25% four times in five, though small ones can be far off."}, "notes": ["The gradients are for atoms at rest. Vzz is the tensor's principal value of largest size. A coupling is the size of eQVzz/h, for the isotope's tabulated quadrupole moment Q (Stone, IAEA, INDC(NDS)-0833, 2021). A site's number counts its element's sites in the structure's order.", "Spin–orbit coupling is left out, which can move the gradients at and beside Hf. In our tests it moved some heavy elements' by next to nothing, and Bi's in Bi₂Se₃ by over half."], "caution": "Some of these results are doubtful; see the notes after them.", "structure": {"cell": {"a": 14.408, "b": 3.331, "c": 6.666, "beta": 103.87}, "sites": [["Hf", "2a", 0, 0, 0], ["Zr", "2c", 0, 0, 0.5], ["Zr", "4i", 0.3349, 0, 0.15], ["Zr", "4i", 0.338, 0, 0.6814], ["C", "4i", 0.1676, 0, 0.0894], ["C", "4i", 0.4986, 0, 0.7496]], "relaxed_in": "r²SCAN", "starting_structure": "a calculated one from the Alexandria database"}, "values": {"sites": {"Hf": {"Vzz_1e21_V_per_m2": -3.83, "asymmetry": 0.63, "Vzz_axis": "towards a neighbouring C", "isotope": "177Hf", "quadrupole_coupling_size_MHz": 312, "highest_NQR_line_MHz": 64.1}, "Zr1": {"Vzz_1e21_V_per_m2": 15.2, "asymmetry": 0.08, "isotope": "91Zr", "quadrupole_coupling_size_MHz": 64.7, "highest_NQR_line_MHz": 19.4}, "Zr2": {"Vzz_1e21_V_per_m2": -8.3, "asymmetry": 0.01, "isotope": "91Zr", "quadrupole_coupling_size_MHz": 35.3, "highest_NQR_line_MHz": 10.6}, "Zr3": {"Vzz_1e21_V_per_m2": 2.07, "asymmetry": 0.99, "isotope": "91Zr", "quadrupole_coupling_size_MHz": 8.79, "highest_NQR_line_MHz": 2.33}, "C1": {"Vzz_1e21_V_per_m2": 0.62, "asymmetry": 0.51}, "C2": {"Vzz_1e21_V_per_m2": -0.38, "asymmetry": 0.09}}}, "ground_state": {"method": "r²SCAN", "program": "dft", "energy_above_hull_meV_per_atom": 63, "magnetic_order": "none"}, "notes_on_the_results": {"notes": ["At Zr1, Zr2, Zr3, C1 and C2, a coarser mesh of k-points may change the gradient by up to a quarter, or by 0.04 × 10²¹ V/m² where it is small.", "Where the asymmetry is near 1, Vzz's sign and axis say little."]}, "run_times": {"this_property": ["r²SCAN single point with electric field gradients, 2 runs (10 atoms): 19 s (1,280 k-points) and 31 s (3,000 k-points) on 16 vCPUs (AMD EPYC)."]}}